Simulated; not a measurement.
{"formula": "MgZnNiMnTi4O12", "space_group": "P1", "property": "magnetic ordering temperature, exchange couplings and magnons", "method": {"name": "r²SCAN+U (U = 2.4 eV on Ni, 1.7 eV on Mn and 1.4 eV on Ti) fit to collinear orders' energies, with a classical Monte Carlo", "program": "The DFT code and UppASD 6.0.2", "known_error": "On oxides and fluorides with a U it was mostly too low, and came within a quarter of the measured ordering temperature for 7 of 9 in our first test but only 1 of 11 in a second, where it gave 0.1 to 2 times the measured one, and it was far too high for a ferromagnetic iodide."}, "notes": ["The couplings are from the energies of collinear orders, with the relaxed crystal held. 27 runs were made, in cells of up to 40 atoms. The k-meshes have 24 to 60 points.", "The magnons are from linear spin-wave theory without anisotropy.", "The Curie–Weiss temperature is much rougher than an ordering temperature, and can have the wrong sign where couplings compete.", "A coupling's neighbours are the number of such pairs that an atom of its first site has, on average.", "With a U the couplings and magnons may still be too strong. Classical spins order too low, which can hide that in the temperature.", "The remaining notes are on the crystal's structure and ground state.", "In our tests on oxides, the gap in r²SCAN with a U missed measured ones by 0.5 eV on average, and was about as often too wide as too narrow.", "r²SCAN+U can choose the wrong magnetic order, or give one to a crystal that really has none."], "structure": {"cell": {"a": 5.082, "b": 5.494, "c": 8.808, "alpha": 105.41, "beta": 90.03, "gamma": 117.49}, "sites": [["Mg", "1a", -0.0001, -0.0001, 0.0005], ["Zn", "1a", 0.5075, 0.0196, 0.4975], ["Ni", "1a", 0.4415, 0.884, 0.1451], ["Mn", "1a", 0.9271, 0.8582, 0.6388], ["Ti", "1a", 0.1817, 0.3762, 0.3919], ["Ti", "1a", 0.2511, 0.501, 0.7512], ["Ti", "1a", 0.69, 0.3724, 0.8936], ["Ti", "1a", 0.7467, 0.5006, 0.2434], ["O", "1a", 0.0075, 0.675, 0.8016], ["O", "1a", 0.0301, 0.6711, 0.4262], ["O", "1a", 0.4113, 0.2052, 0.7072], ["O", "1a", 0.4272, 0.198, 0.3436], ["O", "1a", 0.4602, 0.1962, 0.0389], ["O", "1a", 0.4611, 0.6721, 0.6007], ["O", "1a", 0.5019, 0.6729, 0.2923], ["O", "1a", 0.5336, 0.6765, 0.9352], ["O", "1a", 0.8995, 0.1936, 0.2063], ["O", "1a", 0.9339, 0.1998, 0.8477], ["O", "1a", 0.9579, 0.2023, 0.5388], ["O", "1a", 0.9773, 0.6753, 0.1003]], "relaxed_in": "r²SCAN+U (U = 2.4 eV on Ni, 1.7 eV on Mn and 1.4 eV on Ti)", "starting_structure": "a calculated one from the Materials Project"}, "values": {"neel_temperature_K": 3.7, "mean_field_temperature_K": 5.3, "curie_weiss_temperature_K": -8.2, "model_keeps_the_order": true, "magnon_bandwidth_meV": 1.5, "fastest_magnon_speed_km_per_s": 0.56, "slowest_magnon_speed_km_per_s": 0.21, "mean_spins_with_what_they_induce_μB": {"Ni": 2.0, "Mn": 5.0}, "chief_couplings": [{"pair": "Ni–Mn", "distance_Å": 5.07, "neighbours": 1, "spins": "parallel", "J_meV": -0.09}, {"pair": "Ni–Mn", "distance_Å": 5.07, "neighbours": 1, "spins": "parallel", "J_meV": 0.01}, {"pair": "Ni–Mn", "distance_Å": 5.1, "neighbours": 1, "spins": "parallel", "J_meV": -0.06}, {"pair": "Ni–Mn", "distance_Å": 5.1, "neighbours": 1, "spins": "parallel", "J_meV": 0.04}, {"pair": "Ni–Mn", "distance_Å": 5.39, "neighbours": 1, "spins": "opposed", "J_meV": -0.26}, {"pair": "Ni–Mn", "distance_Å": 5.61, "neighbours": 1, "spins": "opposed", "J_meV": -0.14}, {"pair": "Ni–Mn", "distance_Å": 7.41, "neighbours": 1, "spins": "opposed", "J_meV": -0.16}, {"pair": "Ni–Mn", "distance_Å": 7.42, "neighbours": 1, "spins": "opposed", "J_meV": -0.15}, {"pair": "Ni–Ni", "distance_Å": 5.08, "neighbours": 2, "spins": "parallel", "J_meV": 0.09}, {"pair": "Ni–Ni", "distance_Å": 5.5, "neighbours": 2, "spins": "opposed", "J_meV": -0.14}, {"pair": "Ni–Ni", "distance_Å": 5.5, "neighbours": 2, "spins": "opposed", "J_meV": -0.1}, {"pair": "Mn–Mn", "distance_Å": 5.08, "neighbours": 2, "spins": "parallel", "J_meV": -0.23}, {"pair": "Mn–Mn", "distance_Å": 5.5, "neighbours": 4, "spins": "opposed", "J_meV": -0.32}]}, "ground_state": {"method": "r²SCAN+U", "program": "dft", "energy_above_hull_meV_per_atom": 12, "magnetic_order": "antiferromagnetic"}, "notes_on_the_results": {"notes": ["They are fitted to E = −Σ J e·e over pairs of unit vectors, so a positive J favours parallel spins. There are 16 couplings, out to 8.8 Å, which take in those of longer bonds. Of the couplings, 2 are too small to tell from none, and taken as none. The fit has no separate term for 4 bonds within that reach. The fit misses the energies by 0.00 meV per spin, where those energies span 1.6 meV per spin.", "All of one atom's couplings add up to: Ni +1.28, Mn +1.45 meV. In such a sum each counts as positive where it favours this order. In the model, parallel spins lie 1.6 meV per spin above this order, with the structure held.", "In the model this order is stable against every small turn, so no spiral, canting or other order lies lower.", "With the same couplings, quantum spins that all had one S would have mean-field and Curie–Weiss temperatures (S + 1)/S times as large as these classical ones. But the model's moments differ in size, and if the real spins do too, no such factor holds."]}, "run_times": {"this_property": ["r²SCAN+U single point, 27 runs (spin-polarised): from 27 s (20 atoms, 60 k-points) to 62 s (40 atoms, 30 k-points) on 16 vCPUs (AMD EPYC), summing to 20 min.", "UppASD, classical Heisenberg Monte Carlo temperature scan with the model's ground state and spin waves (4 spins and 28 couplings per cell, supercells of some thousands of spins): 21 s on 16 vCPUs (AMD EPYC).", "Together these used 5.4 vCPU-hours."]}}